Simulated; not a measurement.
{"formula": "Mn3SnO6", "space_group": "Pc", "property": "a calculation that gave no result", "of": {"calculation": "magnetocrystalline anisotropy", "settings": {"functional": "r2SCAN", "self-consistent": false}}, "method": {"name": "magnetocrystalline anisotropy, for the crystal as relaxed in r²SCAN+U (U = 1.7 eV on Mn)", "program": "dft"}, "notes": ["The remaining notes are on the crystal's structure and ground state.", "In our tests on oxides, the gap in r²SCAN with a U missed measured ones by 0.5 eV on average, and was about as often too wide as too narrow.", "r²SCAN+U can choose the wrong magnetic order, or give one to a crystal that really has none.", "With a U, an order of the d orbitals can distort a crystal far more than it really does."], "structure": {"cell": {"a": 5.076, "b": 5.232, "c": 9.574, "beta": 120.86}, "sites": [["Mn", "2a", 0, 0.1839, 0], ["Mn", "2a", 0.209, 0.2457, 0.718], ["Mn", "2a", 0.4184, 0.3036, 0.4525], ["Sn", "2a", 0.7062, 0.2587, 0.2128], ["O", "2a", 0.0905, 0.0678, 0.2612], ["O", "2a", 0.3059, 0.4593, 0.1356], ["O", "2a", 0.3813, 0.0362, 0.607], ["O", "2a", 0.6389, 0.3395, 0.9802], ["O", "2a", 0.7831, 0.1407, 0.435], ["O", "2a", 0.9907, 0.4249, 0.8025]], "relaxed_in": "r²SCAN+U (U = 1.7 eV on Mn)", "starting_structure": "a calculated one from the Alexandria database"}, "ground_state": {"method": "r²SCAN+U", "program": "dft", "energy_above_hull_meV_per_atom": 87, "magnetic_order": "antiferromagnetic"}, "notes_on_the_results": {"notes": ["The anisotropy is not settled, since the spins' response to spin–orbit coupling comes out unstable. An unstable response may be the method's fault, or the calculated collinear order may be no minimum.", "The remaining notes are on the crystal's structure and ground state.", "The crystal's relaxation began in space group P2_1/c with 20 atoms in the primitive cell, and didn't keep that symmetry.", "Against the structure on which the magnetic orders were first compared, the lowest one's relaxation shifts atoms by up to 0.18 Å."]}, "run_times": {"this_calculation": ["r²SCAN single point with force-theorem magnetic anisotropy, stopped by an error, 3 runs (20 atoms, 72 k-points, spin-polarised): 86 s to 2.7 min each on 16 vCPUs (AMD EPYC), summing to 5.7 min."]}}